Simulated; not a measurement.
{"reaction": "V(nPr)4 → V(nPr)3 + nPr", "what": "Loss of nPr from tetrapropylvanadium as a radical, in the gas", "ligands": {"nPr": "propyl"}, "about": "Each species is calculated as one uncharged molecule in vacuum, in its lowest form found, whatever its form in a real solid, liquid or vapour. Molecules are chosen to fill series, and some have never been made.", "series": ["Loss of nPr from M(nPr)4 as a radical, in the gas", "Loss of X from VX4 as a radical, in the gas"], "method": {"program": "The DFT code, in Gaussian basis sets, with all electrons and scalar relativity (X2C).", "structures": "Shapes, conformers and spins were searched with the learned potential OrbMol-v2. The lowest few of each spin were then relaxed in PBE0-D3(BJ), which also gave the harmonic vibrations. That used x2c-TZVPPall on C and H, and the energies' basis on other atoms.", "energies": "Single points on those structures, each with a search for lower electronic states, in x2c-TZVPPall (quadruple zeta from K on) with added diffuse functions, and with no counterpoise correction. Open shells are unrestricted, and so is a singlet where that lowers it. Each species has the spin that is lowest in ωB97M-V, which is the main method. ωB97M(2) is a double hybrid. Its second-order term can fail badly for a partly filled d shell, above all in the first row.", "thermal_terms": "An ideal gas at 1 bar, of rigid rotors with PBE0-D3(BJ)'s unscaled harmonic vibrations. The entropy of modes under about 100 cm⁻¹ is damped by Grimme's formula. Only one conformer counts, so entropies and free energies of floppy molecules are rough. All the methods share these terms, and the spin–orbit shift.", "charges_and_bond_orders": "Intrinsic charges and spin populations come from the DFT code's own form of intrinsic atomic orbitals, and bond orders are Wiberg–Mayer indices in similar orbitals.", "spin_orbit_coupling": "Only degenerate radicals' first-order lowering is counted, from their PBE0 orbitals, or for a free atom from the DFT code's built-in PBE atom."}, "check_against_measurements": "On 30 measured transition metals' bond enthalpies (nearly all to F, Cl or methyl, and none of them to Zr or Hf), ωB97M-V is off by a mean of 18 kJ/mol (4.8%), and passes the marks that were set beforehand. Its changes between like molecules are 23% off, and 47 of the 49 clear ones have the right sign. The other methods' mean errors are PBE0-D3(BJ) 3.7%, r²SCAN-D4 6.2%, ωB97M(2) 5.3%, CCSD(T) 3.8% on 25. CCSD(T)'s leaves out 1 case with a free Cu atom or opposed spins, withheld by a rule made after this check showed that such values can be far off.", "check_of_the_search": "Of 139 random reactions that were searched again, with 2.5 times the effort and other random starts, 0 of 263 species and 2 of 32 saddles came out over 4 kJ/mol lower. The largest fall in a barrier was 41 kJ/mol (13%). The reaction enthalpies moved by a mean of 0.1 kJ/mol (0.04%). That leaves out 1 whose repeat hadn't ended.", "products_less_reactants": {"enthalpy_at_298_K_kJ_per_mol": {"ωB97M-V": 183.7, "PBE0-D3(BJ)": 183.6, "r²SCAN-D4": 189.9, "ωB97M(2)": 202.0}, "agreement": "The 4 values agree on its sign. They span 18 kJ/mol, or 10% of ωB97M-V's.", "its_parts_kJ_per_mol": {"ωB97M-V electronic energy": 195.1, "spin–orbit shift": 0.0, "PBE0-D3(BJ) zero-point energy": -10.8, "heating to 298 K": -0.6}, "PBE0-D3(BJ)_entropy_at_298_K_J_per_mol_K": 185, "ωB97M-V_Gibbs_energy_at_1_bar_kJ_per_mol": {"298 K": 128, "500 K": 87, "700 K": 46}, "D3(BJ)_dispersion's_part_of_PBE0's_value_kJ_per_mol": 9.9}, "the_broken_bond_in_PBE0-D3(BJ)": {"ligand": "nPr", "distances_Å": {"V–C": 2.011}, "bond_order": 0.86, "relaxed_force_constant_N_per_m": 190, "ligand's_intrinsic_charge_e": -0.32, "ligand's_Bader_charge_e": -0.42, "electronic_energy_to_part_the_unrelaxed_fragments_kJ_per_mol": 264, "their_relaxation_afterwards_kJ_per_mol": {"the rest": -37, "the ligand": -31}}, "ceilings_on_the_rate": {"method": "A rough ceiling, as no path was searched: the equilibrium constant, times the rate at which the two products would rejoin if every collision of hard spheres 5 Å across did so, and at most kT/h. A barrier to rejoining, a change of spin or the need to line up makes the real rate lower, perhaps by powers of ten. It's the forward rate alone, in the high-pressure limit, so a small molecule at a reactor's pressure can be far slower, and a surface far faster. The rates aren't checked against measurements, and an error of 10 kJ/mol changes one 8-fold at 300 °C. The methods share their entropies, whose error can be tenfold too, and isn't in the spread.", "200 °C": {"log10_of_the_rate_per_s": {"ωB97M-V": -0.4, "PBE0-D3(BJ)": -0.4, "r²SCAN-D4": -1.1, "ωB97M(2)": -2.5}, "spread_across_methods_in_powers_of_ten": 2.0, "in_ωB97M-V": {"set_by": "the products' parting", "ΔH_kJ_per_mol": 182, "log10_of_the_prefactor_of_exp(−ΔH/RT)_per_s": 19.7}}, "300 °C": {"log10_of_the_rate_per_s": {"ωB97M-V": 3.2, "PBE0-D3(BJ)": 3.2, "r²SCAN-D4": 2.6, "ωB97M(2)": 1.5}, "spread_across_methods_in_powers_of_ten": 1.7, "in_ωB97M-V": {"set_by": "the products' parting", "ΔH_kJ_per_mol": 181, "log10_of_the_prefactor_of_exp(−ΔH/RT)_per_s": 19.7}}, "400 °C": {"log10_of_the_rate_per_s": {"ωB97M-V": 5.7, "PBE0-D3(BJ)": 5.7, "r²SCAN-D4": 5.2, "ωB97M(2)": 4.3}, "spread_across_methods_in_powers_of_ten": 1.4, "in_ωB97M-V": {"set_by": "the products' parting", "ΔH_kJ_per_mol": 180, "log10_of_the_prefactor_of_exp(−ΔH/RT)_per_s": 19.7}}}, "species": [{"species": "V(nPr)4", "name": "tetrapropylvanadium", "formula": "C12H28V", "spin": "doublet", "⟨S²⟩_in_ωB97M-V": 0.769, "starts_relaxed": {"by the learned potential": 56, "by DFT, until clearly higher": 2}, "in_PBE0-D3(BJ)": {"bonds_to_the_centre": [{"ligand": "nPr", "count": 4, "distances_Å": {"V–C": 2.01}, "bond_order": 0.86, "relaxed_force_constant_N_per_m": 190, "ligand's_intrinsic_charge_e": -0.32}], "angles_degrees": {"C–V–C": [105, 111, 112]}, "centre's_charge_e": {"intrinsic": 1.29, "Bader": 1.7}, "centre's_intrinsic_spin_population": 1.18, "dipole_moment_D": 0.0, "highest_filled_level_eV": -6.05, "orbital_gap_eV": 4.31, "zero_point_energy_kJ_per_mol": 964.4, "entropy_at_298_K_J_per_mol_K": 634, "strongest_harmonic_infrared_bands_[cm⁻¹,km/mol]": [[491, 63], [590, 127], [3037, 234], [3063, 84], [3113, 295]], "atoms_Å": "V 0.000 0.000 0.000; C -2.821 -1.385 3.078; C -1.547 -0.824 2.460; C -1.502 -0.944 0.946; H -2.819 -1.289 4.166; H -3.700 -0.861 2.695; H -2.937 -2.443 2.833; H -1.444 0.227 2.754; H -0.683 -1.340 2.891; H -1.553 -1.992 0.622; H -2.363 -0.430 0.483; C 0.552 0.314 -4.356; C 0.830 0.488 -2.869; C -0.332 0.078 -1.981; H 0.331 -0.731 -4.589; H 1.404 0.622 -4.966; H -0.313 0.907 -4.661; H 1.723 -0.091 -2.605; H 1.086 1.535 -2.672; H -1.230 0.676 -2.188; H -0.610 -0.977 -2.156; C 3.166 -3.055 0.042; C 1.797 -2.424 -0.180; C 1.653 -1.051 0.452; H 3.955 -2.428 -0.380; H 3.236 -4.042 -0.422; H 3.372 -3.168 1.109; H 1.026 -3.092 0.219; H 1.608 -2.359 -1.258; H 2.418 -0.354 0.065; H 1.789 -1.090 1.541; C -0.902 4.127 1.229; C -1.084 2.761 0.580; C 0.180 1.917 0.580; H -0.593 4.024 2.271; H -0.129 4.701 0.713; H -1.826 4.711 1.207; H -1.431 2.896 -0.449; H -1.888 2.227 1.099; H 0.991 2.403 0.022; H 0.553 1.763 1.609"}}, {"species": "V(nPr)3", "name": "tripropylvanadium", "formula": "C9H21V", "spin": "triplet", "⟨S²⟩_in_ωB97M-V": 2.037, "spins_tried": ["singlet", "triplet"], "electronic_energies_of_other_low_spins_over_this_one_kJ_per_mol": {"broken-symmetry singlet (a mixture of spins, with ⟨S²⟩ = 0.92 in ωB97M-V)": {"ωB97M-V": 65.6, "PBE0-D3(BJ)": 64.5, "r²SCAN-D4": 63.9, "ωB97M(2)": 69.0}}, "starts_relaxed": {"by the learned potential": 74, "by DFT, until clearly higher": 4}, "in_PBE0-D3(BJ)": {"bonds_to_the_centre": [{"ligand": "nPr", "count": 1, "distances_Å": {"V–C": 2.067}, "bond_order": 0.8, "relaxed_force_constant_N_per_m": 169, "ligand's_intrinsic_charge_e": -0.42}, {"ligand": "nPr", "count": 2, "distances_Å": {"V–C": 2.031}, "bond_order": 0.78, "relaxed_force_constant_N_per_m": 203, "ligand's_intrinsic_charge_e": -0.35}], "angles_degrees": {"C–V–C": [118, 119, 123]}, "centre's_charge_e": {"intrinsic": 1.11, "Bader": 1.47}, "centre's_intrinsic_spin_population": 2.21, "dipole_moment_D": 0.85, "highest_filled_level_eV": -5.55, "orbital_gap_eV": 4.76, "zero_point_energy_kJ_per_mol": 722.0, "entropy_at_298_K_J_per_mol_K": 532, "strongest_harmonic_infrared_bands_[cm⁻¹,km/mol]": [[609, 67], [2551, 80], [3000, 60], [3046, 85], [3125, 85]], "atoms_Å": "V 0.000 0.000 0.000; C -1.687 2.012 2.358; C -1.212 0.631 2.781; C 0.057 0.207 2.056; H -0.914 2.763 2.547; H -2.588 2.319 2.895; H -1.908 2.042 1.287; H -1.068 0.626 3.870; H -2.011 -0.095 2.593; H 0.373 -0.801 2.377; H 0.885 0.875 2.334; C 2.423 2.515 0.053; C 1.794 1.403 -0.767; C 0.349 1.627 -1.164; H 3.418 2.250 0.415; H 2.507 3.417 -0.555; H 1.801 2.755 0.918; H 2.423 1.147 -1.622; H 1.911 0.461 -0.127; H 0.157 1.495 -2.229; H -0.050 2.585 -0.827; C -2.487 -2.339 0.766; C -1.886 -1.452 -0.309; C -0.485 -1.824 -0.747; H -2.649 -3.342 0.368; H -1.811 -2.425 1.619; H -3.443 -1.956 1.131; H -2.570 -1.348 -1.155; H -1.920 -0.395 0.126; H -0.094 -2.710 -0.245; H -0.370 -1.924 -1.827"}}, {"species": "nPr", "name": "propyl radical", "formula": "C3H7", "smiles": "[CH2]CC", "spin": "doublet", "⟨S²⟩_in_ωB97M-V": 0.753}], "run_times": ["search over shapes, conformers and spins, with the learned potential OrbMol-v2, 3 runs (10 to 41 atoms): 22 to 825 s each on 4 vCPUs (AMD EPYC).", "PBE0-D3(BJ) relaxations and vibrations, in the DFT code, 2 runs (31 to 41 atoms): 960 to 1,541 s each on 16 vCPUs (AMD EPYC).", "single points in four functionals, with PBE0's charges and bond orders, in the DFT code, 3 runs (31 to 41 atoms): 343 to 678 s each on 16 vCPUs (AMD EPYC).", "PBE0-D3(BJ) relaxations and vibrations, in the DFT code (10 atoms): 15 s on 4 vCPUs (AMD EPYC).", "single points in four functionals, with PBE0's charges and bond orders, in the DFT code (10 atoms): 35 s on 4 vCPUs (AMD EPYC).", "PBE0-D3(BJ) single points of the two unrelaxed fragments, in the DFT code (31 atoms): 31 s on 16 vCPUs (AMD EPYC)."]}